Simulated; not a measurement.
{"formula": "PbV6O11", "space_group": "Cc", "property": "effective masses", "method": {"name": "r²SCAN+U without spin–orbit coupling or phonons, as the bare bands' conductivity masses, averaged over each edge's carriers at 300 K", "program": "The DFT code and BoltzTraP2 26.3.1"}, "notes": ["A carrier's mass is the harmonic mean over directions.", "The distance to the next band is the least at one k-point, among the states within 0.1 eV of the edge.", "A density-of-states mass is that of one band with both spins which would hold as many carriers.", "The moments are held in their order, which a real crystal may have lost at 300 K. Another order, even of nearly the same energy, can halve or double a heavy mass.", "These masses can depend strongly on the U, and with the same U two codes differed by a quarter in one of our tests. Real carriers in such a crystal may hop as small polarons, which are left out.", "Coordinates of k are in the reciprocal axes of the conventional cell.", "The remaining notes are on the crystal's structure and ground state.", "In our tests on oxides, the gap in r²SCAN with a U missed measured ones by 0.5 eV on average, and was about as often too wide as too narrow.", "r²SCAN+U can choose the wrong magnetic order, or give one to a crystal that really has none.", "With a U, an order of the d orbitals can distort a crystal far more than it really does."], "caution": "Some of these results are doubtful; see the notes after them.", "values": {"electron_mass_mₑ": 13, "electron_masses_by_direction_mₑ": {"at 21° from the normal to the bc plane": 7.7, "at 3° from [10−1]": 14, "along b": 30}, "electron_density_of_states_mass_mₑ": 6.8, "effective_density_of_conduction_states_at_300_K_per_cm3": 4.4e+20, "conduction_bottom_at": "Γ", "distance_to_the_next_conduction_band_of_its_spin_eV": 0.0, "distance_to_the_conduction_bottom_of_the_other_spin_eV": 0.73, "hole_mass_mₑ": 9.1, "hole_masses_by_direction_mₑ": {"at 2° from the normal to the bc plane": 4.5, "along b": 15, "at 2° from c": 25}, "hole_density_of_states_mass_mₑ": 8.8, "effective_density_of_valence_states_at_300_K_per_cm3": 6.6e+20, "valence_top_at": "near k = (0.42, 0.71, 0.17)", "distance_to_the_next_valence_band_of_its_spin_eV": 0.0, "distance_to_the_valence_top_of_the_other_spin_eV": 0.07}, "structure": {"cell": {"a": 5.866, "b": 10.027, "c": 13.143, "beta": 90.28}, "sites": [["Pb", "4a", 0, 0.1699, 0], ["V", "4a", 0.0018, 0.1646, 0.5294], ["V", "4a", 0.0033, 0.0031, 0.2725], ["V", "4a", 0.0036, 0.4991, 0.4169], ["V", "4a", 0.2531, 0.2501, 0.272], ["V", "4a", 0.2623, 0.254, 0.7716], ["V", "4a", 0.494, 0.0004, 0.1264], ["O", "4a", 0.0024, 0.3323, 0.1969], ["O", "4a", 0.0054, 0.351, 0.5235], ["O", "4a", 0.0072, 0.3232, 0.8562], ["O", "4a", 0.0125, 0.1671, 0.6823], ["O", "4a", 0.2306, 0.419, 0.0262], ["O", "4a", 0.2382, 0.092, 0.8549], ["O", "4a", 0.2473, 0.0842, 0.1945], ["O", "4a", 0.2515, 0.4093, 0.6976], ["O", "4a", 0.2687, 0.0824, 0.5215], ["O", "4a", 0.271, 0.4137, 0.357], ["O", "4a", 0.4974, 0.3298, 0.8636]], "relaxed_in": "r²SCAN+U (U = 1 eV on V)", "starting_structure": "a measured one from the Crystallography Open Database"}, "ground_state": {"method": "r²SCAN+U", "program": "dft", "energy_above_hull_meV_per_atom": 7, "magnetic_order": "ferrimagnetic"}, "notes_on_the_results": {"notes": ["The gap of these bands, 0.50 eV, is well under HSE06's, 1.63, but HSE06 can overstate the gaps of such compounds, so either may be the nearer.", "The real crystal may be a metal, without these band edges.", "The remaining notes are on the crystal's structure and ground state.", "The crystal's relaxation began in space group P6_3mc with 36 atoms in the primitive cell, and didn't keep that symmetry.", "The ground state's band edges weren't searched for again with spin–orbit coupling, so its gap with that may be too wide."], "on_the_method": {"known_error": "We have no test on magnets or on bands as narrow as its electrons' and holes', whose masses depend strongly on the functional and the U, and whose real carriers often hop as small polarons."}}, "run_times": {"this_property": ["r²SCAN+U single point with band energies, 6 runs (36 atoms, 120 k-points, spin-polarised): from 56 s (bands at 1 k-point) to 6.0 min (bands at 320 k-points) on 16 vCPUs (AMD EPYC), summing to 19 min.", "BoltzTraP2, band interpolation and Boltzmann transport (36 atoms, 19 bands, 334 irreducible k-points): 10 s on 4 vCPUs (Intel Xeon).", "Together these used 5.2 vCPU-hours."]}}